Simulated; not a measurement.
{"material": "amorphous Si₈₉Zr₁₁ oxynitride with 45% N", "family": "silicate glasses and oxynitrides", "design": {"base": "Si", "second": "Zr", "second_percent": 11, "third": null, "third_percent": 0, "fourth": null, "fourth_percent": 0, "nitrogen": 45}, "nominal_atomic_percent": {"N": 27.91, "O": 34.11, "Si": 33.81, "Zr": 4.18}, "method": "One cell of this glass, which learned potentials quenched from the melt and DFT then relaxed. One cell's values scatter about the glass's. Springs kept the hot anions from pairing. So fast a quench leaves more disorder than a real glass has, and the composition may really crystallise or unmix. VASP then calculated the cells in r²SCAN+rVV10 at one k-point, without spin. A cell counts as relaxed if no force is over 0.15 eV/Å. A learned potential proposes how the ions follow a strain or a field, and directions in which it slides are pinned. That can leave one cell's modulus a fifth too high. The moduli are Voigt's averages, an upper bound. Neighbours are counted within 1.32 times the cation's usual distance to its three nearest anions, and their means are over the cations. The mean bond length averages each kind of bond's median. The formation energy is from the elements' crystals and molecules, whose runs had their own cutoff and k-meshes, with no correction. The electrons' responses are plain r²SCAN's. The spectrum is of independent electrons on a finer mesh, with the empty bands raised by HSE06's shift. Tauc's line is fitted where α is 30,000 to 200,000 per cm, and no gap is given where it ends well below the cells' lowest transitions. The index is at 633 nm, from ε∞ in a finite field, with that spectrum's dispersion.", "check_against_measurements": {"summary": "Against measurements on dense films and bulk glasses of oxides and oxynitrides, this method's mean error, and its root-mean-square error in a change, were: density 1% low and 5% (45 cases); Young's modulus 18% low and 21% (29 cases); index 1% high and 3% (34 cases); dielectric constant κ 3% low and 37% (76 cases); Tauc gap 13% low and 23% (31 cases, and 1 with no value). Over amorphous materials of all sorts, they were 1% high and 2% for 50 bond lengths, and 1% high and 13% for 53 coordination numbers. No formation energy or thermal conductivity was compared.", "properties": {"density": {"bar": "met", "least_change_taken_as_resolved": "12%"}, "Young's modulus": {"bar": "missed, with an error in a change of 21% (23% among films), against a bar of 11% and 64% for predicting no change", "least_change_taken_as_resolved": "26%"}, "refractive index": {"bar": "missed, with an error in a change of 4.1% among films, against a bar of 3.5% and 19% for predicting no change", "least_change_taken_as_resolved": "7%"}, "dielectric constant κ": {"bar": "missed, with an error in a change of 37% (45% among films), against a bar of 15% and 90% for predicting no change", "least_change_taken_as_resolved": "57%"}, "Tauc gap": {"bar": "missed, with an error in a change of 23%, against a bar of 9% and 39% for predicting no change", "least_change_taken_as_resolved": "26%"}, "mean bond length": {"bar": "missed, with an error in a change of 2.7% among films, against a bar of 2% and 22% for predicting no change", "least_change_taken_as_resolved": "4%"}, "mean coordination number": {"bar": "missed, with an error in a change of 13% (15% among films), against a bar of 10% and 69% for predicting no change", "least_change_taken_as_resolved": "17%"}}}, "atoms_in_the_cell": {"N": 28, "O": 34, "Si": 34, "Zr": 4}, "density_g_per_cm3": 2.834, "youngs_modulus_gpa": 124.427, "mean_coordination": 4.105, "mean_bond_length_angstrom": 1.739, "formation_energy_ev_per_atom": -2.038, "bulk_modulus_gpa": 91.21, "shear_modulus_gpa": 48.886, "failures": [], "structure_from_the_learned_potential": {"cubic_cell_side_angstrom": 10.981, "positions_angstrom": {"N": [[2.077, 10.523, 1.348], [1.459, 10.802, 3.932], [3.811, 0.261, 5.507], [3.377, 4.576, 2.587], [4.812, 8.464, 9.757], [2.247, 8.872, 5.528], [5.105, 6.667, 3.312], [5.703, 2.284, 5.395], [2.023, 2.154, 2.918], [3.779, 9.563, 3.348], [1.365, 8.149, 2.911], [5.835, 6.833, 0.675], [3.675, 9.661, 7.637], [10.922, 7.57, 5.766], [7.447, 9.707, 9.82], [10.566, 0.685, 2.595], [0.102, 8.027, 0.143], [10.887, 7.496, 8.684], [2.01, 9.412, 9.752], [9.401, 5.695, 7.354], [2.571, 3.339, 5.694], [10.355, 10.364, 9.316], [6.55, 10.3, 5.17], [8.826, 9.488, 7.235], [2.415, 6.249, 4.721], [9.647, 1.501, 10.925], [9.854, 10.097, 4.79], [8.149, 10.674, 1.577]], "O": [[9.023, 6.407, 10.9], [1.017, 5.267, 6.919], [8.171, 8.258, 5.27], [2.754, 3.834, 9.034], [7.007, 8.135, 2.841], [10.905, 2.125, 8.525], [0.276, 1.715, 5.124], [3.428, 8.195, 1.062], [0.632, 4.166, 4.427], [0.339, 5.954, 1.827], [4.91, 5.217, 9.62], [5.389, 0.678, 7.346], [2.695, 1.303, 7.785], [3.843, 0.327, 10.318], [6.19, 0.966, 0.215], [6.901, 6.927, 9.228], [7.3, 4.087, 8.348], [8.086, 0.861, 8.284], [7.183, 4.678, 10.887], [4.79, 3.672, 7.362], [2.949, 7.401, 7.948], [1.319, 1.036, 10.321], [6.351, 8.787, 7.489], [3.848, 2.427, 0.893], [4.689, 7.796, 5.819], [4.672, 4.815, 5.015], [5.747, 9.535, 1.002], [9.759, 8.054, 2.497], [1.425, 3.625, 0.882], [0.259, 5.28, 10.275], [8.409, 3.096, 6.409], [9.665, 4.157, 1.108], [7.711, 5.657, 2.215], [5.108, 2.564, 9.548]], "Si": [[1.418, 7.681, 4.633], [8.431, 5.169, 0.822], [3.775, 0.257, 7.236], [2.644, 9.077, 2.179], [1.372, 0.635, 2.444], [4.359, 3.893, 8.929], [5.485, 0.633, 5.549], [3.401, 8.301, 6.63], [0.167, 7.571, 1.801], [6.921, 10.48, 0.359], [1.685, 4.921, 5.438], [4.745, 1.594, 10.824], [0.23, 4.674, 0.821], [6.422, 6.659, 2.267], [4.461, 3.418, 5.746], [9.703, 8.812, 5.887], [2.767, 3.309, 1.817], [1.409, 2.715, 4.421], [3.888, 5.56, 3.76], [10.459, 6.706, 10.176], [4.918, 8.242, 0.442], [8.496, 4.41, 7.322], [6.238, 5.866, 10.284], [8.705, 10.375, 8.71], [10.744, 1.06, 9.781], [2.335, 10.823, 10.667], [7.351, 9.306, 6.339], [9.442, 0.744, 1.334], [0.351, 8.937, 9.645], [10.811, 6.522, 7.203], [3.332, 8.688, 8.957], [10.877, 0.311, 4.316], [2.832, 10.203, 4.627], [6.418, 8.481, 9.073]], "Zr": [[1.57, 2.902, 7.81], [5.353, 8.546, 4.133], [6.879, 2.276, 7.528], [8.576, 9.369, 3.211]]}}, "structure_relaxed_by_dft": {"cubic_cell_side_angstrom": 10.975, "positions_angstrom": {"N": [[2.087, 10.523, 1.342], [1.461, 10.799, 3.919], [3.805, 0.256, 5.51], [3.389, 4.579, 2.589], [4.807, 8.457, 9.751], [2.223, 8.877, 5.53], [5.105, 6.683, 3.306], [5.695, 2.283, 5.408], [2.034, 2.161, 2.914], [3.775, 9.55, 3.349], [1.365, 8.144, 2.907], [5.843, 6.826, 0.676], [3.651, 9.658, 7.642], [10.912, 7.556, 5.762], [7.433, 9.696, 9.821], [10.562, 0.678, 2.582], [0.107, 8.014, 0.144], [10.889, 7.494, 8.679], [2.005, 9.407, 9.751], [9.406, 5.686, 7.362], [2.581, 3.343, 5.68], [10.346, 10.36, 9.319], [6.548, 10.305, 5.169], [8.824, 9.473, 7.24], [2.424, 6.254, 4.719], [9.635, 1.519, 10.912], [9.855, 10.079, 4.783], [8.145, 10.664, 1.57]], "O": [[9.024, 6.392, 10.891], [1.024, 5.262, 6.913], [8.157, 8.264, 5.266], [2.753, 3.83, 9.036], [7.019, 8.127, 2.837], [10.884, 2.124, 8.505], [0.275, 1.711, 5.118], [3.415, 8.181, 1.054], [0.63, 4.166, 4.428], [0.359, 5.94, 1.815], [4.91, 5.222, 9.618], [5.378, 0.671, 7.355], [2.685, 1.325, 7.779], [3.839, 0.339, 10.29], [6.185, 0.964, 0.229], [6.901, 6.918, 9.21], [7.297, 4.088, 8.365], [8.072, 0.852, 8.28], [7.18, 4.665, 10.889], [4.793, 3.691, 7.358], [2.94, 7.393, 7.941], [1.311, 1.043, 10.312], [6.342, 8.793, 7.481], [3.857, 2.427, 0.895], [4.67, 7.806, 5.802], [4.672, 4.826, 5.015], [5.732, 9.524, 1.013], [9.748, 8.021, 2.495], [1.437, 3.615, 0.88], [0.264, 5.262, 10.259], [8.387, 3.091, 6.421], [9.667, 4.141, 1.108], [7.718, 5.649, 2.222], [5.111, 2.565, 9.534]], "Si": [[1.408, 7.679, 4.627], [8.433, 5.156, 0.826], [3.756, 0.259, 7.241], [2.644, 9.074, 2.175], [1.381, 0.644, 2.436], [4.358, 3.9, 8.922], [5.477, 0.632, 5.552], [3.383, 8.305, 6.624], [0.173, 7.559, 1.801], [6.91, 10.465, 0.361], [1.693, 4.923, 5.428], [4.747, 1.594, 10.814], [0.237, 4.658, 0.816], [6.431, 6.653, 2.268], [4.469, 3.424, 5.742], [9.696, 8.804, 5.888], [2.778, 3.313, 1.819], [1.413, 2.714, 4.417], [3.892, 5.574, 3.758], [10.461, 6.695, 10.163], [4.909, 8.227, 0.443], [8.494, 4.407, 7.333], [6.247, 5.861, 10.277], [8.695, 10.361, 8.715], [10.73, 1.064, 9.77], [2.332, 10.823, 10.654], [7.348, 9.317, 6.341], [9.439, 0.739, 1.317], [0.348, 8.932, 9.647], [10.811, 6.519, 7.202], [3.324, 8.678, 8.958], [10.872, 0.304, 4.308], [2.827, 10.194, 4.623], [6.409, 8.472, 9.064]], "Zr": [[1.552, 2.925, 7.805], [5.361, 8.555, 4.132], [6.859, 2.272, 7.545], [8.581, 9.359, 3.197]]}}, "run_times": ["melt and quench on the learned potential PET-MAD-S 1.6 (with VASP's single points, to correct its pressure), 6 runs (100 atoms): 5,027 to 7,615 s each on 4 vCPUs (AMD EPYC).", "r²SCAN+rVV10 relaxation in VASP, 6 runs (100 atoms): 261 to 478 s each on 16 vCPUs (AMD EPYC, Intel Xeon).", "r²SCAN response to a field in VASP, 4 runs (100 atoms): 1,221 to 2,014 s each on 16 vCPUs (AMD EPYC).", "r²SCAN+rVV10 force constants in VASP, 4 runs (100 atoms): 396 to 745 s each on 16 vCPUs (AMD EPYC).", "r²SCAN+rVV10 elastic constants in VASP, 6 runs (100 atoms): 489 to 1,071 s each on 16 vCPUs (AMD EPYC, Intel Xeon).", "HSE06 levels in VASP, 4 runs (100 atoms): 92 to 197 s each on 16 vCPUs (AMD EPYC, Intel Xeon).", "r²SCAN optical spectrum in VASP, 4 runs (100 atoms): 380 to 681 s each on 16 vCPUs (AMD EPYC, Intel Xeon)."]}